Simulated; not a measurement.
{"formula": "YMgCu2", "space_group": "Amm2", "property": "plasma frequency and Fermi velocity", "method": {"name": "r²SCAN", "program": "The DFT code and BoltzTraP2 26.3.1", "known_error": "In our tests on 28 metals, its plasma frequencies missed the measured ones by 13% in the median and were mostly too high, most of all in the magnets Fe and FeSn, at 1.7 and 2.6 times the measured."}, "notes": ["BoltzTraP2 interpolated the bands from 1089 irreducible k-points. The sums over the Fermi surface are at 300 K, without spin–orbit coupling. The plasma frequency is Drude's, unscreened. All electrons are taken to have one mean free path λ, which isn't calculated. Correlations that make electrons heavier are left out."], "caution": "The crystal's structure or ground state is in some doubt; see the notes after the results.", "structure": {"cell": {"a": 4.033, "b": 3.757, "c": 10.185}, "sites": [["Y", "2a", 0, 0, 0], ["Mg", "2b", 0.5, 0, 0.2894], ["Cu", "2a", 0, 0, 0.7185], ["Cu", "2b", 0.5, 0, 0.5859]], "relaxed_in": "r²SCAN", "starting_structure": "a calculated one from the Alexandria database"}, "values": {"plasma_frequency_eV": 4.91, "rms_fermi_velocity_1e5_m_per_s": 5.16, "resistivity_times_mean_free_path_1e-16_ohm_m2": 11.9, "lowest_plasma_frequency_eV": 3.87, "highest_plasma_frequency_eV": 5.61, "resistivity_times_mean_free_path_along_best_axis_1e-16_ohm_m2": 9.53, "resistivity_times_mean_free_path_along_worst_axis_1e-16_ohm_m2": 17.3}, "ground_state": {"method": "r²SCAN", "program": "dft", "energy_above_hull_meV_per_atom": 69, "magnetic_order": "none"}, "notes_on_the_results": {"notes": ["The plasma frequency is 5.61 eV along a, 5.10 along b and 3.87 along c, with a root mean square of 4.91. On their own k-mesh, these sums have 0.67 states per eV and atom at the Fermi level.", "The resistivity times λ is 9.53 × 10⁻¹⁶ Ω m² along a, 11.1 along b and 17.3 along c, with a harmonic mean of 11.9.", "The remaining notes are on the crystal's structure and ground state.", "Another structure of this formula, one built by analogy with a form of CeMgCu₂, in space group P6_3/mmc, lies 49 meV per atom below the crystal."]}, "run_times": {"this_property": ["r²SCAN single point with band energies, 4 runs (4 atoms, 576 k-points): from 24 s (bands at 168 k-points) to 42 s (bands at 320 k-points) on 4 vCPUs (Intel Xeon), summing to 2.4 min.", "r²SCAN single point with band energies (4 atoms, 576 k-points, bands at 1,089 k-points): 13 s on 16 vCPUs (Intel Xeon).", "BoltzTraP2, band interpolation and Boltzmann transport, 3 runs (4 atoms, 4 bands): from 10 s (428 irreducible k-points) to 18 s (1,089 irreducible k-points) on 4 vCPUs (AMD EPYC), summing to 39 s.", "Together these used 16 vCPU-minutes."]}}